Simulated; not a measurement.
{"formula": "Y6FeSe2", "space_group": "P-62m", "property": "electric field gradients and quadrupole couplings", "method": {"name": "r²SCAN", "program": "dft", "known_error": "In our tests on 74 crystals, none a known magnet or with a U, 83 quadrupole couplings lay typically 10% from the measured ones, but small ones can be far off, and in four salts with nearly degenerate d orbitals Fe's Mössbauer splittings were mostly 1.6 to 3 times too large."}, "notes": ["The gradients are for atoms at rest. Vzz is the tensor's principal value of largest size. A site's number counts its element's sites in the structure's order.", "The gradients are those of the magnetic state, whose order, uneven filling of the orbitals or slight distortion can give a site a gradient or an asymmetry that the structure's symmetry forbids. Where it makes a site's atoms differ, the largest is given.", "The remaining notes are on the crystal's structure and ground state.", "r²SCAN can give a metal moments that are too large, or that the real one lacks, and can choose the wrong order."], "caution": "Some of these results are doubtful; see the notes after them.", "structure": {"cell": {"a": 8.066, "c": 4.002}, "sites": [["Y", "3f", 0.4061, 0, 0], ["Y", "3g", 0.756, 0, 0.5], ["Fe", "1a", 0, 0, 0], ["Se", "2d", "1/3", "2/3", 0.5]], "relaxed_in": "r²SCAN", "starting_structure": "a calculated one from the Open Quantum Materials Database"}, "values": {"sites": {"Y1": {"Vzz_1e21_V_per_m2": -5.42, "asymmetry": 0.42}, "Y2": {"Vzz_1e21_V_per_m2": -5.22, "asymmetry": 0.26}, "Fe": {"Vzz_1e21_V_per_m2": -1.21, "asymmetry": 0.0, "Vzz_axis": "along c"}, "Se": {"Vzz_1e21_V_per_m2": -3.56, "asymmetry": 0.0}}}, "ground_state": {"method": "r²SCAN", "program": "dft", "energy_above_hull_meV_per_atom": 153, "magnetic_order": "ferromagnetic"}, "notes_on_the_results": {"notes": ["By Löwdin's projections, Fe's d orbitals hold 6.75 electrons, and dxy + dx²−y² − (dxz + dyz)/2 − dz² is −0.25, with z along the axis of Vzz. These counts move charge from anions to cations, so they compare only between sites with like neighbours, and to about 0.03 electron. A positive imbalance makes Vzz more positive, but uneven p orbitals, which aren't counted, often outweigh it.", "At Y1, Y2 and Se, a coarser mesh of k-points may change the gradient by up to a quarter, or by 0.04 × 10²¹ V/m² where it is small."]}, "run_times": {"this_property": ["r²SCAN single point with electric field gradients, 2 runs (9 atoms, spin-polarised): 69 s (1,024 k-points) and 77 s (2,000 k-points) on 16 vCPUs.", "r²SCAN single point (9 atoms, 432 k-points, spin-polarised): 5.0 min on 4 vCPUs (Intel Xeon).", "Together these used 59 vCPU-minutes."]}}